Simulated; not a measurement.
{"formula": "Rb3Ca2US6", "space_group": "C2/m", "property": "refractive index and optical absorption", "method": {"name": "r²SCAN+rVV10 by independent particles, moved to HSE06's gap, without excitons, local fields, phonons or spin–orbit coupling", "program": "dft", "known_error": "We have no test on magnets, and in our tests on 54 other crystals with direct gaps over 1.2 eV, it missed the refractive index measured below the gap by 3% on average."}, "notes": ["Spin–orbit coupling, which is left out, splits a partly filled f shell, and may change the gap and this spectrum markedly.", "The onsets share the error of HSE06's gap. We have no test on such magnets, and in our tests on four magnetic dioxides of actinides HSE06 missed the measured gap by 0.3 eV on average.", "Coordinates of k are in the reciprocal axes of the conventional cell.", "The remaining notes are on the crystal's structure and ground state.", "A partly filled 5f shell has several states in r²SCAN, and a calculation can end in one that is up to 0.1 eV per atom above the lowest, with another gap and another ranking of the magnetic orders.", "The ground state's moments on uranium are the spins alone, without the orbital moments that spin–orbit coupling brings. The real moments on uranium, and their order, may be quite different, or they may vanish.", "r²SCAN puts the filled 5f levels of uranium too high and the empty ones too low, so the real gap may be much wider than r²SCAN's.", "With spin–orbit coupling a gap in r²SCAN+rVV10 is usually too narrow, so it needn't be nearer the real one than the gap without.", "r²SCAN+rVV10 can choose the wrong magnetic order, or give one to a crystal that really has none."], "caution": "Some of these results are doubtful; see the notes after them.", "structure": {"cell": {"a": 7.089, "b": 12.266, "c": 7.928, "beta": 107.26}, "sites": [["Rb", "2a", 0, 0, 0], ["Rb", "4g", 0, 0.3262, 0], ["Ca", "4h", 0, 0.166, 0.5], ["U", "2d", 0, 0.5, 0.5], ["S", "4i", 0.2551, 0, 0.696], ["S", "8j", 0.22, 0.3443, 0.6931]], "relaxed_in": "r²SCAN+rVV10", "starting_structure": "a calculated one from the Alexandria database"}, "values": {"refractive_index_at_long_wavelengths": 2.05, "electronic_permittivity": 4.21, "refractive_index_at_589_nm": 2.13, "refractive_index_at_589_nm_by_polarisation": {"perpendicular to the ab plane": 2.08, "along b": 2.15, "along a": 2.15}, "birefringence_at_long_wavelengths": 0.055, "birefringence_at_589_nm": 0.07, "abbe_number": 18, "onset_of_direct_absorption_at_1_per_μm_eV": 3.71, "onset_above_band_gap_eV": 0.8, "onset_of_direct_absorption_at_10_per_μm_eV": 3.91, "direct_absorption_at_589_nm_per_μm": 0, "efficiency_of_an_ideal_solar_cell_0.5_μm_thick_by_direct_absorption_percent": 1.0}, "ground_state": {"method": "r²SCAN+rVV10", "program": "dft", "energy_above_hull_meV_per_atom": 0, "magnetic_order": "ferromagnetic", "kind_of_order_is_decided_in_this_method": false}, "notes_on_the_results": {"notes": ["Every transition is moved up by 1.53 eV, which makes the least direct gap 3.02 eV, as in HSE06. The band gap in HSE06 is 2.92 eV, and without phonons nothing is absorbed between the two.", "The transition across r²SCAN+rVV10's least direct gap, at the zone-boundary point k = (0, 0, 0.5), is forbidden or nearly so: its Kane energy 2|p|²/m is under 0.01 eV. The first transition at that point whose mean Kane energy is 1 eV or more lies 2.25 eV higher.", "Direct absorption that is under 1 per μm, but can still matter in a thick piece, begins at the least direct gap of 3.02 eV.", "The polarisations' onsets lie close together: their spread, from where one reaches 1 per μm to where all do, is 0.02 eV.", "Up to 10 eV, the mean ε₂, smoothed by 0.1 eV, has peaks of 3.2 at 4.3 eV, 4.4 at 5.8 eV, 5.0 at 6.6 eV and 5.5 at 9.5 eV.", "Sunlight (AM1.5G) offers 2.3 mA/cm² above the band gap of 2.92 eV, of which a film 500 nm thick on a mirror, with no reflection at its front, absorbs 0.4 by direct transitions. With only the radiative loss of a perfect absorber with that gap, a film's efficiency would be 1.0%. That is as uncertain as the absorption near the edge.", "The shift exceeds the gap that it corrects, so the strength of the absorption near the edge is uncertain. Where that absorption is strong, the index is uncertain too, even at long wavelengths. In a magnet one shift for all transitions is crude, and those within an ion's own shell, which colour many such crystals, are missing. With uranium, spin–orbit coupling could lower the edge by anything from almost nothing to about 1.2 eV, and no value from this spectrum is corrected for that. If p, d or f levels of uranium form a band edge, spin–orbit coupling mixes them, which can brighten a weak or forbidden transition, though not one that parity forbids. r²SCAN+rVV10 misplaces the f levels of uranium, so the transitions from or to them are unreliable.", "The remaining notes are on the crystal's structure and ground state.", "The magnetic order is undecided, since the lowest states are too close to rank with confidence. The spins lie 7.1 Å or more apart and hardly couple, so they would be paramagnetic at all but the lowest temperatures."]}, "run_times": {"this_property": ["HSE06 single point with band energies, 2 runs (12 atoms, 3×3×3 k-mesh, bands at 5 k-points, spin-polarised): 3.8 to 3.9 min each on 16 vCPUs (Intel Xeon).", "PBEsol+U single point, 2 runs (12 atoms, 8 k-points, spin-polarised): 21 to 29 s each on 4 vCPUs (Intel Xeon).", "PBEsol+U search for the lowest filling of the orbitals (12 atoms, 8 k-points, spin-polarised, light settings): 1.8 min on 4 vCPUs (Intel Xeon).", "r²SCAN+rVV10 single point with independent-particle optics, 2 runs (12 atoms, 180 k-points, spin-polarised): 68 s (1 k-point for the optics, 41 empty bands) and 8.4 min (81 empty bands, k·p interpolation between the k-points) on 16 vCPUs (Intel Xeon).", "Together these used 4.8 vCPU-hours."]}}